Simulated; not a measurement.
{"property": "capture of carriers at a defect's level", "host": "wurtzite AlN", "formula": "AlN", "space_group": "P6_3mc", "defect": "Re on a site of Al", "symbol": "Re_Al", "level": "(-1/-2)", "method": "Every value is calculated by DFT, and not measured, in our plane-wave PAW DFT code. Each is under its method's name: the screened hybrid HSE06; DD-r²SCAN, which is r²SCAN with a share of 1/ε∞ = 0.236 of unscreened exact exchange; the middle-range hybrid HISS; or plain r²SCAN, whose gap is too narrow. The cell has 160 sites, on r²SCAN's lattice, with one mean-value k-point and smooth cutoffs centred on 480 eV (HSE06 and HISS) and 510 eV (DD-r²SCAN and r²SCAN). Each charge's start came from a search of many sites, shapes and spins in r²SCAN and HSE06. HSE06 relaxed those starts. To find two states that a downhill path joins, one charge's structure is then given the other charge and relaxed. Each method relaxed both states at those spins, and followed each along the line through the minima, with closed shells kept unpolarised. Lower electronic states were searched for at both minima's structures, and not at the other points. The points take a looser SCF tolerance than the default, which moved a test's energy by under 0.2 meV. Where the carrier leaves its orbital on the defect, the difference of the two curves is extended as a straight line. Levels have Kumagai and Oba's correction (Phys. Rev. B 89, 195205), and count from that method's own band edges. The ions beyond the cell are added, as a second vibration that a point charge displaces, to the relaxation energies, Huang–Rhys factors, light, barriers and cross-sections. Cross-sections follow Alkauskas, Yan and Van de Walle (Phys. Rev. B 90, 075202), on each method's anharmonic curves. All take HSE06's electron–phonon coupling with the bands within 26 meV of the edge, uncorrected for the cell's charge, and a point charge's Sommerfeld factor at HSE06's harmonic mean mass. That analysis is by our own code. There is no spin–orbit coupling, dispersion term, vibrational entropy or narrowing of the gap by vibrations.", "lab_check": {"result": "This kind missed most of the marks that were set before it was compared with measurements. Only its levels passed. The figures are HSE06's, mostly for Si, Ge and GaN, and no gate oxide or silicon nitride was checked.", "levels": "Passed in HSE06 and DD-r²SCAN, and missed in the other two. 55 of 57 were found, and missed by 0.13 eV on average (10% of the gap), and by up to 0.67. DD-r²SCAN's missed by 0.13, HISS's by 0.18 and r²SCAN's by 0.28. Differences within a host missed by 0.14 eV, which is 90% of their mean size, though those over 0.2 eV had the right sign in 93% of pairs. The only three in oxides (Ga₂O₃ and ZnO) were all about 0.4 eV too shallow (34 to 71% of their depth). HSE06's gaps of GaN and AlN are 8% too narrow, and the other hybrids' 5 to 16% too wide. Oxides' gaps may be further off.", "relaxation_energies": "Missed. 20 were too large by 0.17 eV on average (53% of the measured mean), as an offset and not a factor, and the other hybrids' were larger still. In GaN about 0.07 eV of that comes from how the measured ones are defined. Changes within a host were good to 28%, and those over 0.1 eV had the right sign in 96% of pairs. Ten phonon energies were 37% too low, largely as they leave out the ions beyond the cell.", "light": "Missed. All 16 energies were too low, by 0.45 eV on average (17%; DD-r²SCAN's missed by 12% and HISS's by 11%) and by up to 1.3 in ZnO, though changes over 0.2 eV within a host all had the right sign. Ten widths in GaN were within 11% on average, but their order was unreliable.", "cross_sections": "Missed badly. 30 of 44 got a value. The 16 that release under three times their relaxation energy were off by a median factor of 10, and by up to 10⁵. The other 14 were off by a median factor of about 6,000, and by up to 10¹⁰ or more, nearly all too low, as were all 7 at attractive centres.", "barriers": "Missed. The cross-sections' own had a value for only 11, which missed by 0.02 eV on average, or as much as their size. Of the 16 classical barriers on the curves, 8 were under 0.1 eV, and the rest were 0.12 to 2.3 eV. So a high barrier or a small cross-section here doesn't show that the real capture is slow."}, "known_error": "A random sample, of 69 levels of 25 defects, was repeated in HSE06 in a cell about twice as large, at one k-point. In gaps over 2 eV the levels moved by 0.3% of the gap on average, the relaxation energies by 1.5% of their mean and the barriers by 5% of theirs. In narrower gaps those were 1.3%, 7% and 27%, the last mostly in a few cases. Cross-sections typically moved under twofold, but at worst by over 10⁵ (in Ge). By the later, fuller set of those repeats, about one in nine distances between the minima, and one in seven Huang–Rhys factors, moved by 10% or more. Searching 26 crossings in all coordinates changed their barriers by about 20% of their mean, and lowered 5 by over 0.1 eV. In a small cell, VASP's HSE06 repeated 172 sums of the two relaxation energies to 0.3% of their mean in the wider gaps, and to 0.5% in the narrower. In one more it ended in another electronic state, and was 55% higher. A barrier that rests on an extended curve is rough. Searching 47 defects again, with three times the random moves, found a state that was over 0.1 eV lower at 5 of their 154 stable charges (3%), all in oxides.", "definitions": "Q is the mass-weighted distance along the straight line from the higher charge's minimum (x = 0) to the lower's (x = 1). A charge's relaxation energy is its energy at the other's structure above its own minimum. Its phonon energy is from the cell's curvature along Q about that minimum, and its Huang–Rhys factor counts the phonons in its relaxation. A barrier on the curves is the least classical energy at which the two states meet, with the carrier at its band's edge. Tunnelling or a crossing off the line can make a real activation energy far lower, and a repulsive centre's field adds to it. Marcus's is (released − λ)²/4λ, for the mean relaxation energy λ, where the two are within twofold. A capture is inverted if it releases more than the final charge's relaxation energy. Light's energies are vertical ones, between the level and that band's edge. They're given where they lie in the gap and both charges keep the carrier on the defect, and don't show that it glows. A width is at half height, for a Gaussian. It takes one vibration along the line for all those in the cell, and so is narrower than they would give wherever soft and stiff ones both take part. A cross-section is for direct capture by many phonons alone, into one final structure, and is the coefficient over √(3kT/m), with the density-of-states mass. It leaves out capture through excited or hydrogen-like states, other vibrations, Auger capture and light, so a real one can be far larger. The carrier is taken to be in its band, though many oxides trap holes by themselves. A host's atom between the sites, with an empty site beside it, has sometimes just swung aside by about 1 Å, with its bonds whole. A small v is a vacancy.", "notes_with_values_in_HSE06_unless_they_name_another_method": ["Some of these results are doubtful; see the notes after them."], "band_gap_eV": {"HSE06": 5.59, "DD-r²SCAN": 6.65, "HISS": 6.62, "r²SCAN": 4.91}, "level_above_valence_band_eV": {"HSE06": 4.54, "DD-r²SCAN": 5.22, "HISS": 5.23, "r²SCAN": 4.0}, "distance_between_the_minima_u½Å": {"HSE06": 2.86, "DD-r²SCAN": 3.43, "HISS": 3.15, "r²SCAN": 3.11}, "longest_move_of_an_atom_Å": {"HSE06": 0.18, "DD-r²SCAN": 0.23, "HISS": 0.21, "r²SCAN": 0.2}, "part_of_each_relaxation_energy_from_ions_beyond_the_cell_eV": 0.2, "states": [{"charge": -1, "net_spin_μB": 1, "structure_in_HSE06": "One Re lies 0.47 Å from a 4-fold site of Al, with 4 N at 1.91 to 2.17 Å.", "relaxation_energy_eV": {"HSE06": 0.84, "DD-r²SCAN": 0.96, "HISS": 0.94, "r²SCAN": 0.86}, "phonon_energy_meV": {"HSE06": 25, "DD-r²SCAN": 23, "HISS": 25, "r²SCAN": 24}, "Huang_Rhys_factor": {"HSE06": 27.0, "DD-r²SCAN": 35.0, "HISS": 32.0, "r²SCAN": 30.0}}, {"charge": -2, "net_spin_μB": 0, "structure_in_HSE06": "One Re lies 0.66 Å from a 4-fold site of Al, with 4 N at 1.85 to 2.27 Å.", "relaxation_energy_eV": {"HSE06": 0.86, "DD-r²SCAN": 1.02, "HISS": 0.98, "r²SCAN": 0.89}, "phonon_energy_meV": {"HSE06": 26, "DD-r²SCAN": 25, "HISS": 26, "r²SCAN": 25}, "Huang_Rhys_factor": {"HSE06": 27.0, "DD-r²SCAN": 35.0, "HISS": 32.0, "r²SCAN": 29.0}}], "electron_capture": {"reaction": "Re_Al(-1) + e⁻ → Re_Al(-2)", "centre": "repulsive", "energy_released_eV": {"HSE06": 1.05, "DD-r²SCAN": 1.43, "HISS": 1.39, "r²SCAN": 0.91}, "barrier_on_the_curves_eV": {"HSE06": 0.01, "DD-r²SCAN": 0.04, "HISS": 0.04, "r²SCAN": 0.0}, "Marcus's_barrier_eV": {"HSE06": 0.01, "DD-r²SCAN": 0.05, "HISS": 0.05, "r²SCAN": 0.0}, "emitted_light_eV": {"HSE06": 0.19, "DD-r²SCAN": 0.41, "HISS": 0.41}, "absorbed_light_that_frees_the_carrier_eV": {"HSE06": 1.89, "DD-r²SCAN": 2.39, "HISS": 2.33, "r²SCAN": 1.76}, "direct_multiphonon_cross_section_at_300_K_cm²": {"HSE06": 9.8e-17, "DD-r²SCAN": 6.2e-17, "HISS": 5.1e-17, "r²SCAN": 1.4e-16}, "its_range_among_the_hybrids_in_decades": 0.3, "in_HSE06": {"coupling_eV_per_u½Å": 0.039, "coupling_taken_at": "Re_Al(-2)", "Sommerfeld_factor_at_300_K": 0.0077, "coefficient_at_300_K_cm³_per_s": 2.1e-09, "cross_section_cm²": {"150 K": 2.3e-17, "450 K": 1.8e-16}, "its_activation_energy_near_300_K_eV": 0.04}}, "hole_capture": {"reaction": "Re_Al(-2) + h⁺ → Re_Al(-1)", "centre": "attractive", "energy_released_eV": {"HSE06": 4.54, "DD-r²SCAN": 5.22, "HISS": 5.23, "r²SCAN": 4.0}, "barrier_rests_on_an_extended_curve_in": "HSE06, DD-r²SCAN, HISS and r²SCAN", "barrier_on_the_curves_eV": {"HSE06": "over 2.5", "DD-r²SCAN": "over 2.5", "HISS": "over 2.5", "r²SCAN": "over 2.5"}, "Marcus's_barrier_eV": {"HSE06": "over 2.5", "DD-r²SCAN": "over 2.5", "HISS": "over 2.5", "r²SCAN": "over 2.5"}, "emitted_light_eV": {"HSE06": 3.7, "DD-r²SCAN": 4.26, "HISS": 4.28, "r²SCAN": 3.14}, "its_width_at_0_K_eV": {"HSE06": 0.46, "DD-r²SCAN": 0.47, "HISS": 0.48, "r²SCAN": 0.46}, "absorbed_light_that_frees_the_carrier_eV": {"HSE06": 5.4, "DD-r²SCAN": 6.23, "HISS": 6.2, "r²SCAN": 4.89}, "doubts_on_the_cross_section": "In HSE06 the capture releases over three times its relaxation energy, where one vibration gives far too little, and other routes usually take over. An attractive centre often captures much faster through its hydrogen-like states.", "direct_multiphonon_cross_section_at_300_K_cm²": {"HSE06": "under 1e-24", "DD-r²SCAN": "under 1e-24", "HISS": "under 1e-24", "r²SCAN": "under 1e-24"}, "in_HSE06": {"coupling_eV_per_u½Å": 0.0036, "coupling_taken_at": "Re_Al(-1)", "Sommerfeld_factor_at_300_K": 32.0}}, "agreement_between_methods": {"the_level_lies": {"in the gap's upper half": "HSE06, DD-r²SCAN, HISS and r²SCAN"}, "the_lower_barrier_on_the_curves_is": {"the electron's": "HSE06, DD-r²SCAN, HISS and r²SCAN"}, "the_electron's_capture_is": {"inverted": "HSE06, DD-r²SCAN, HISS and r²SCAN"}, "the_hole's_capture_is": {"inverted": "HSE06, DD-r²SCAN, HISS and r²SCAN"}, "range_of_λ_among_the_hybrids_as_percent_of_its_mean": 15}, "atoms_in_HSE06": {"orbital_that_takes_the_carrier": "By Löwdin's projections at x = 0.5 and one k-point, which can make like atoms differ, it has 50% on Re1 (mostly d), and 2% on the half of the atoms that is furthest from the defect.", "bonds_and_near_distances_that_change_most_Å_from_-1_to_-2": ["Al1–N1 2.548 → 2.308", "N3–Re1 2.166 → 2.267", "N2–Re1 2.166 → 2.267", "N4–Re1 2.167 → 2.267", "Al1–N5 1.938 → 1.997", "N1–Re1 1.908 → 1.854"], "columns": "atom | place at x = 0, in Å from the defect's middle | move to x = 1, in Å | moments at x = 0 and 1, in μB | Bader charges likewise", "nearest_atoms": ["Re1 | 0.00 0.00 0.00 | 0.00 0.00 0.18 | 0.55 0.00 | 0.87 0.34", "N1 | 0.00 0.00 1.91 | 0.00 0.00 0.13 | -0.04 0.00 | -2.24 -2.24", "N2 | 1.60 0.93 -1.13 | -0.01 -0.01 -0.02 | 0.06 0.00 | -2.26 -2.31", "N3 | 0.00 -1.85 -1.13 | 0.00 0.02 -0.02 | 0.06 0.00 | -2.26 -2.31", "N4 | -1.60 0.93 -1.13 | 0.01 -0.01 -0.02 | 0.06 0.00 | -2.26 -2.31", "Al1 | 0.00 0.00 4.46 | 0.00 0.00 -0.11 | 0.00 0.00 | 2.49 2.49", "N5 | 0.00 0.00 6.39 | 0.00 0.00 -0.05 | 0.00 0.00 | -2.48 -2.48"]}, "curves_in_HSE06": {"columns": "x | Q in u½Å | the cell's energy in eV above its own minimum, of Re_Al(-1) | of Re_Al(-2). Brackets mark a point that the curve leaves out, as one charge's electrons are changing their state there or before it, and a dash one that wasn't obtained.", "points": ["-2.69 | -7.70 | 2.993 | –", "-1.57 | -4.50 | 1.290 | (3.488)", "-0.99 | -2.84 | 0.582 | 2.405", "-0.47 | -1.34 | 0.135 | 1.379", "0.00 | 0.00 | 0.000 | 0.659", "0.25 | 0.72 | 0.040 | 0.374", "0.50 | 1.43 | 0.160 | 0.168", "0.75 | 2.15 | 0.361 | 0.042", "1.00 | 2.86 | 0.644 | 0.000", "1.46 | 4.16 | 1.366 | 0.142", "1.94 | 5.54 | (2.367) | 0.603", "2.42 | 6.93 | – | 1.410", "2.91 | 8.34 | – | 2.625"]}, "host_crystal": {"primitive_cell_Å": ["3.1071 0.0000 0.0000", "-1.5536 2.6908 0.0000", "0.0000 0.0000 4.9789"], "supercell_matrix": [[-4, 0, 0], [1, -2, 2], [2, 5, 0]], "nearest_image_Å": 12.4, "means_over_directions_in_r²SCAN": {"optical_permittivity": 4.24, "static_permittivity": 8.23, "mean_longitudinal_optical_phonon_meV": 113}, "masses_of_one_band_and_valley_in_HSE06": {"electron": {"density_of_states": 0.3, "harmonic_mean": 0.3}, "hole": {"density_of_states": 1.6, "harmonic_mean": 0.64}}}, "notes_on_the_results": {"notes_with_values_in_HSE06_unless_they_name_another_method": ["This Re_Al(-1) lies 0.46 eV above the lowest that was found at that charge, which has a net spin of 5 μB against this one's 1. The level between the two charges' lowest states is at 5.00 eV from the valence band's edge.", "At its own structure Re_Al(-1) has a lower electronic state than the one whose values are given: by 0.21 eV in DD-r²SCAN (net spin 5 μB) and 0.13 eV in HISS (net spin 5 μB).", "At the other charge's structure Re_Al(-2) has a lower electronic state than the one whose values are given: by 0.29 eV in DD-r²SCAN (net spin 0 μB), 0.17 eV in HISS (net spin 0 μB) and 0.14 eV in r²SCAN (net spin 0 μB).", "One carrier changes the net spin by only 1 μB, so no single capture joins the two charges' lowest states."]}, "run_times": ["HSE06 relaxation and search for lower electronic states in our DFT code, 4 runs (160 atoms): 21 to 33 s each on one H100.", "HSE06 in our DFT code: both charges' relaxations, the points of both curves, and the searches for lower electronic states (160 atoms): 197 s on one H100.", "HSE06 relaxation of the perfect supercell, and band edges in the primitive cell, in our DFT code (160 atoms): 16 s on one H200.", "HSE06 electron–phonon couplings with the band edges in our DFT code (160 atoms): 92 s on one H100.", "DD-r²SCAN in our DFT code: both charges' relaxations, the points of both curves, and the searches for lower electronic states (160 atoms): 336 s on one H100.", "DD-r²SCAN relaxation of the perfect supercell, and band edges in the primitive cell, in our DFT code (160 atoms): 17 s on one H200.", "HISS in our DFT code: both charges' relaxations, the points of both curves, and the searches for lower electronic states (160 atoms): 331 s on one H100.", "HISS relaxation of the perfect supercell, and band edges in the primitive cell, in our DFT code (160 atoms): 34 s on one H200.", "r²SCAN in our DFT code: both charges' relaxations, the points of both curves, and the searches for lower electronic states (160 atoms): 732 s on 32 vCPUs (AMD EPYC).", "r²SCAN relaxation of the perfect supercell, and band edges in the primitive cell, in our DFT code (160 atoms): 12 s on one H200."]}